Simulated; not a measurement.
{"reaction": "[Au(C₂H₅NO₂)(OH)(H₂O)₂]²⁺ ⇌ [Au(C₂H₄NO₂)(OH)(H₂O)]⁺ + H₂O + H⁺", "what": "Loss of a proton from Au(III) with 1 × glycinate, at a net charge of +2", "ligand": {"name": "glycinate", "as_a_neutral_molecule": "C₂H₅NO₂", "SMILES_without_its_movable_protons,_and_with_its_donors_numbered": "[NH2:1]CC([O-:2])=[O:3]"}, "about": "An equilibrium in water at 25 °C and infinite dilution, of the sort that decides what wet etches, cleans and polishes dissolve and keep in solution. A complex here has one central atom, and is given in its lowest form found, with whatever number of bound waters that has. Ions and ligands are crossed to fill series, so many of these species would really precipitate, polymerise or react further, or form too slowly to be seen, and none of that is considered.", "series": ["Loss of a proton from M(III) with 1 × glycinate, at a net charge of +2", "Loss of a proton from Au(III) with 1 × L, at a net charge of +2", "Loss of a proton from Au(III) with n × glycinate, at a net charge of +3 − n", "Loss of a proton from Au(III) with 1 × glycinate, at a net charge of q"], "method": {"solvent": "There are two models of the water, both inside a continuum. The fuller one gives each solute 12 explicit outer waters, beyond any that are bound to its centre. The other has no outer waters. The continuum has no hydrogen bonds, and hydrates small or highly charged ions too weakly, so without outer waters a reaction that neutralises charge is often too favourable by many powers of ten.", "structures": "The learned potential OrbMol-v2, with a cheap continuum and corrections from DFT, searched the number of bound waters, the donors, the protons' places, the shape and the conformation. The lowest forms were then relaxed in B3LYP-D4 by PySCF, in C-PCM water with SMD's radii, with def2-SVP on H to F, def2-TZVP on heavier atoms (less the main groups' f functions), and diffuse functions on N, chalcogens and halogens. They were ranked by their free energy in ωB97M-V, the main method, less 8 kJ/mol for each bound water, which is our estimate of its gain from outer waters. The lowest was given outer waters, as were any close second and any likely form with one or two more bound waters, which may last only among outer ones. The lowest of those was then taken, by that method and the potential's vibrations, or by DFT's own where those were in doubt. It's used in every method. The model with no outer waters uses the form from which that cluster was begun, which needn't be its own lowest. Except under its clusters, a species is described below as it is with no outer waters.", "outer_waters": "The learned potential searched about 250 arrangements of the outer waters on that form, and B3LYP-D4 relaxed the whole of the likeliest cluster in which the solute keeps its protons and ligands. Its vibrations are from one-sided differences of DFT's forces, less the potential's estimate of their anharmonic error. A solute X has the chemical potential of X(H₂O)₁₂, less that of (H₂O)₁₂ at a twelfth of the liquid's concentration. One minimum so stands for the liquid's many arrangements. Bound waters may come off as it relaxes, which leaves more than 12 outer ones, and those further ones are subtracted at water's own chemical potential. The solute's conformation isn't searched again among the waters, so it may keep an inner hydrogen bond that they would really open. A free ligand, or an ion with only water's ligands, usually has the mean of two or three independent searches. Any CCSD(T) value with outer waters is ωB97M-V's, plus what CCSD(T) changes in the reaction without them, in which each proton is for this counted as H₃O⁺ less H₂O. There is none if a species has another form among the waters.", "free_energies": "All methods share the terms for nuclear motion: a rigid rotor with B3LYP-D4's unscaled harmonic vibrations, from differences of its forces, with Grimme's free-rotor entropy for modes under about 100 cm⁻¹. Small imaginary wavenumbers, which waters' nearly free turns often give, count as real. The terms include the spin's multiplicity and the symmetry number, which for a complex and its clusters is that of its donors on the nearest ideal polyhedron, halved if it's chiral and its ligand isn't. A linear complex has the whole molecule's, if that is larger. Other forms, conformers and orbital degeneracy aren't counted. Solutes are at 1 mol/L, and water is the pure liquid.", "energies": "Final energies are single points by PySCF, in the def2-TZVPD basis with density fitting, in SMD's continuum of water at 25 °C, with SMD18's radii for Br and I and at least 2 Å for each metal. Elements past Kr have def2's scalar-relativistic core potentials, and there is no other relativity, no spin–orbit coupling and no counterpoise correction. The second continuum is C-PCM, with 1.2 times the van der Waals radii (1.32 Å for H, and at least 2.4 Å for metals) and no surface tensions. The values in a vacuum are on the same structures. There most ions with two or more negative charges don't bind their last electrons, which only the basis holds in. CCSD(T) is a composite estimate of its basis limit in a vacuum, with ωB97M-V's solvation energy added: Hartree–Fock in quadruple zeta, MP2's correlation extrapolated from triple and quadruple zeta (both by PySCF), and Psi4's DLPNO-CCSD(T) less its local MP2 in triple zeta, with its normal cut-offs, but for a tight one on pairs and looser ones on triples. The bases are jun-cc-pV(n+d)Z for H, B to F and Al to Cl, cc-pwCVnZ for the d block, and aug-cc-pwCVnZ less its highest diffuse shell for the heavier p block, with core potentials from Cu on. The d block's outer cores and the heavier p block's d shells are correlated, and other cores are frozen. On 14 small reactions of ours, the local approximation was 0.014 eV (0.6% of their mean size) from canonical CCSD(T) on average, and at most 0.04 eV (3%), and bound every complex a little too weakly.", "water": "With outer waters, a water molecule's chemical potential is the step from (H₂O)₁₂ to (H₂O)₁₃, by the means of about 16 searches of each. Without them, it's that of one molecule in the continuum, at 55.34 mol/L.", "protons": "With outer waters, the proton's chemical potential is calculated, as the step from (H₂O)₁₂ to H⁺(H₂O)₁₂. Without them it isn't calculated: its hydration free energy is −1112.5 kJ/mol, which Tissandier and colleagues derived from measurements (as given by Kelly, Cramer and Truhlar, J. Phys. Chem. B 111, 408).", "properties": "Charges, spins and Wiberg's bond orders are of ωB97M-V's orbitals in SMD, in intrinsic atomic orbitals that are built on the free atoms' Hartree–Fock orbitals. The frontier levels are that calculation's too, where the lowest empty one is often a diffuse state, and the dipole is about the centre of mass.", "tests": "Of 464 species that were searched again with twice the starts, 13 came out over 14 kJ/mol lower with outer waters, which is 2.5 powers of ten in a constant, and 13 as much higher. The largest fall was 25 kJ/mol. Of 925 searches of outer waters on ions that had several, 1 ended over 25 kJ/mol above their middle one, or the lower of two. Such a stray is left out, but wouldn't be noticed in a complex with a ligand, which nearly always has only one. In 189 reactions with no outer waters, ωB97M-V/def2-QZVPPD was 2.9 kJ/mol from the main method on average (4.2% of their free energies' mean size). In 189 reactions with no outer waters, ωB97M-V by Psi4 was 0.9 kJ/mol from the main method on average (1.3% of their free energies' mean size).", "runs": "The runs below include those on rival forms, whose warnings needn't apply to the forms that are used."}, "doubts": ["Some of these results are doubtful; see the notes after them."], "results": [{"model": "with 12 outer waters", "equation": "[Au(C₂H₅NO₂)(OH)(H₂O)₂]²⁺ ⇌ [Au(C₂H₄NO₂)(OH)(H₂O)]⁺ + H₂O + H⁺", "known_error": "Against 183 pKa values of complexes and oxoacids that were measured, or follow from measured constants, ωB97M-V's values with 12 outer waters were 1.6 powers of ten off on average (26% of their mean size), with a mean error of −0.3. The other methods' average misses were: PBE0-D3(BJ) 2.2, r²SCAN-D4 2.6, CCSD(T) 2.1 (on 81). Between like-charged cases that differ only in the ion or the ligand, the 1548 changes were off by 55% of their measured mean size, and 90% of the 1221 of a power of ten or more had the right sign. Within one oxidation state, the 563 changes were off by 80% of their measured mean size, and 85% of the 362 of a power of ten or more had the right sign. The check of ωB97M-V, whose marks were 2 powers of ten, 50% and 85%, was missed. For the 27 with this case's charges, the mean error was −0.4, with a standard deviation of 1.6. Too few have this ion or this ligand to give an error for those.", "scatter": "Independent searches of one solute's outer waters scatter by about 6 kJ/mol, which here is a standard deviation of about 1.4 in the value.", "pKa": {"ωB97M-V": -4.2, "PBE0-D3(BJ)": -5.4, "r²SCAN-D4": -5.7, "CCSD(T)": -5.0}, "agreement": "The 4 methods agree in sign, and span 1.5, or 36% of ωB97M-V's value. They share the structures and the model of the water, whose errors aren't in that spread."}, {"model": "with no outer waters", "equation": "[Au(C₂H₅NO₂)(OH)(H₂O)₂]²⁺ ⇌ [Au(C₂H₄NO₂)(OH)(H₂O)]⁺ + H₂O + H⁺", "known_error": "Against 184 pKa values of complexes and oxoacids that were measured, or follow from measured constants, ωB97M-V's values with no outer waters were 3.7 powers of ten off on average (61% of their mean size), with a mean error of −1.6. The other methods' average misses were: PBE0-D3(BJ) 3.7, r²SCAN-D4 3.6, LC-ωPBE-D3(BJ) 3.8, CCSD(T) 4.3 (on 98). Between like-charged cases that differ only in the ion or the ligand, the 1583 changes were off by 91% of their measured mean size, and 87% of the 1256 of a power of ten or more had the right sign. Within one oxidation state, the 564 changes were off by 118% of their measured mean size, and 85% of the 363 of a power of ten or more had the right sign. The check of ωB97M-V, whose marks were 2 powers of ten, 50% and 85%, was missed. For the 27 with this case's charges, the mean error was −3.1, with a standard deviation of 2.6. Too few have this ion or this ligand to give an error for those.", "pKa": {"ωB97M-V": -12.1, "PBE0-D3(BJ)": -10.2, "r²SCAN-D4": -11.3, "LC-ωPBE-D3(BJ)": -10.3, "CCSD(T)": -11.2}, "agreement": "The 5 methods agree in sign, and span 1.9, or 16% of ωB97M-V's value. They share the structures and the model of the water, whose errors aren't in that spread.", "in_another_continuum": {"ωB97M-V in C-PCM": -17.2}}], "free_energy's_parts_kJ_per_mol": {"ωB97M-V energy in a vacuum": 566.1, "ωB97M-V SMD solvation": 561.5, "the protons' cited hydration": -1112.5, "B3LYP-D4 nuclear motion, with spin and symmetry": -84.0, "total with no outer waters": -68.9, "ωB97M-V change to the model with outer waters": 44.8, "total with 12 outer waters": -24.2}, "species": [{"species": "[Au(C₂H₅NO₂)(OH)(H₂O)₂]²⁺", "spin": "singlet", "spins_tried": ["singlet"], "coordination_number": 4, "shape": "square planar", "opposite_each_other": ["H₂O and OH", "H₂O and amine N of C₂H₅NO₂"], "bonds_to_the_centre": [{"donor": "amine N of C₂H₅NO₂", "B3LYP-D4_lengths_Å": [2.029], "ωB97M-V_bond_orders": [0.51]}, {"donor": "OH", "B3LYP-D4_lengths_Å": [1.943], "ωB97M-V_bond_orders": [0.63]}, {"donor": "H₂O", "B3LYP-D4_lengths_Å": [2.064, 2.082], "ωB97M-V_bond_orders": [0.29, 0.27]}], "ωB97M-V_charges_e": {"Au": 1.47, "C₂H₅NO₂": 0.5, "OH": -0.44, "H₂O, on average": 0.24}, "the_ligands'_movable_protons_are_on": {"carboxyl O": 1}, "most_positive_proton": {"on": "O", "ωB97M-V_charge_e": 0.466, "B3LYP-D4_bond_length_Å": 0.978}, "ωB97M-V_levels_eV": {"highest filled": -11.359, "lowest empty": -1.749}, "ωB97M-V_dipole_D": 10.82, "ωB97M-V_SMD_solvation_energy_kJ_per_mol": -978.9, "CCSD_T1_diagnostic": 0.0155, "B3LYP-D4_zero_point_energy_kJ_per_mol": 391.2, "symmetry_number": 1, "searched": {"relaxations by the learned potential": 176, "constitutions ranked by DFT": 13, "forms that DFT began to relax": 9}, "other_forms": [{"form": "[Au(C₂H₄NO₂)(H₂O)₂]²⁺", "spin": "singlet", "shape": "square planar", "donors": {"amine N of C₂H₄NO₂": 1, "carboxyl O of C₂H₄NO₂": 1, "H₂O": 2}, "free_energy_above_it_with_no_outer_waters_kJ_per_mol": {"ωB97M-V": -11.6, "PBE0-D3(BJ)": -13.4, "r²SCAN-D4": -14.8, "LC-ωPBE-D3(BJ)": -15.9}}, {"form": "[Au(C₂H₅NO₂)(OH)(H₂O)]²⁺", "spin": "singlet", "shape": "square planar", "donors": {"amine N of C₂H₅NO₂": 1, "carboxyl O of C₂H₅NO₂": 1, "H₂O": 1, "OH": 1}, "the_ligands'_movable_protons_are_on": {"carboxyl O": 1}, "free_energy_above_it_with_no_outer_waters_kJ_per_mol": {"ωB97M-V": -0.7, "PBE0-D3(BJ)": -0.4, "r²SCAN-D4": 1.4, "LC-ωPBE-D3(BJ)": -3.4}}], "B3LYP-D4_harmonic_wavenumbers_cm⁻¹": "38 59 88 121 137 150 159 186 191 237 250 283 446 455 473 478 502 548 616 622 636 654 674 788 839 855 902 989 1072 1140 1170 1214 1237 1327 1354 1394 1466 1560 1583 1588 1759 3077 3150 3413 3471 3578 3660 3668 3682 3731 3736", "B3LYP-D4_atoms_Å": "Au 0.000 0.000 0.000; N 0.854 -0.825 1.645; C -0.043 -1.213 2.754; C -0.603 -0.013 3.484; O -0.325 1.142 3.222; O -1.419 -0.381 4.456; H 1.585 -0.176 1.973; H 1.343 -1.667 1.307; H -0.859 -1.841 2.371; H 0.540 -1.815 3.470; O 0.543 1.776 0.571; O -0.790 0.864 -1.700; O -0.591 -1.853 -0.741; H -1.758 0.402 4.933; H 0.318 1.824 1.525; H -1.000 1.808 -1.553; H -1.619 0.433 -1.989; H 0.161 -2.456 -0.906; H -1.195 -2.328 -0.137", "forms_compared_with_outer_waters": {"about": "Each is from its own search, and as DFT left it. Their free energies are by ωB97M-V and the learned potential's vibrations, and are unsure by about 10 kJ/mol. ", "forms": [{"form": "[Au(C₂H₅NO₂)(OH)(H₂O)₂]²⁺", "spin": "singlet", "shape": "square planar", "donors": {"amine N of C₂H₅NO₂": 1, "OH": 1, "H₂O": 2}, "the_ligands'_movable_protons_are_on": {"carboxyl O": 1}, "free_energy_kJ_per_mol": 0}, {"form": "[Au(C₂H₄NO₂)(H₂O)₂]²⁺", "spin": "singlet", "shape": "square planar", "donors": {"amine N of C₂H₄NO₂": 1, "carboxyl O of C₂H₄NO₂": 1, "H₂O": 2}, "free_energy_kJ_per_mol": 7}]}, "its_clusters_with_outer_waters": [{"hydrogen_bonds_given_to_the_outer_waters": 6, "hydrogen_bonds_taken_from_them": 3, "ωB97M-V_charge_on_them_e": 0.55, "B3LYP-D4_bonds_to_the_centre_Å": {"amine N of C₂H₅NO₂": [2.037], "OH": [1.971], "H₂O": [2.034, 2.036]}, "ωB97M-V_chemical_potential_less_that_with_no_outer_waters_kJ_per_mol": -71.4}], "the_first_cluster's_B3LYP-D4_atoms_Å": "Au 0.000 0.000 0.000; N 0.840 -1.191 1.423; C -0.085 -1.719 2.439; C -0.721 -0.614 3.254; O -0.373 0.560 3.162; O -1.664 -1.047 4.048; H 1.576 -0.630 1.871; H 1.338 -1.983 0.929; H -0.865 -2.321 1.956; H 0.476 -2.378 3.122; O 1.007 1.510 0.770; O -0.782 1.268 -1.388; O -1.006 -1.532 -0.883; H -2.092 -0.290 4.588; H 0.754 1.523 1.714; H -1.153 2.115 -0.920; H -1.567 0.883 -1.909; H -0.733 -2.486 -0.659; H -2.007 -1.453 -0.714; O -2.905 0.463 -2.644; H -3.298 -0.152 -1.981; H -2.734 -0.081 -3.429; O -3.540 -1.186 -0.538; H -4.112 -1.967 -0.591; H -3.718 -0.759 0.350; O -3.952 -0.037 1.833; H -3.623 -0.626 2.529; H -3.442 0.800 1.954; O -2.866 0.788 5.420; H -2.262 1.449 5.794; H -3.448 1.293 4.827; O -2.422 2.244 2.202; H -1.663 1.812 2.647; H -2.787 2.861 2.856; O -1.170 -5.460 -2.624; H -1.952 -5.093 -3.066; H -0.483 -5.463 -3.310; O 2.888 -1.144 -1.755; H 2.113 -0.796 -2.221; H 3.139 -0.435 -1.112; O 2.191 -3.144 0.014; H 2.439 -2.516 -0.708; H 1.373 -3.591 -0.290; O 3.576 0.719 0.150; H 2.711 1.098 0.433; H 4.091 1.472 -0.177; O -1.688 3.348 -0.225; H -1.954 3.024 0.669; H -0.844 3.838 -0.083; O -0.396 -4.005 -0.483; H -0.696 -4.551 -1.259; H -0.796 -4.406 0.304; O 0.929 4.151 0.005; H 1.045 3.207 0.267; H 1.235 4.666 0.767"}, {"species": "[Au(C₂H₄NO₂)(OH)(H₂O)]⁺", "spin": "singlet", "spins_tried": ["singlet"], "coordination_number": 4, "shape": "square planar", "opposite_each_other": ["H₂O and amine N of C₂H₄NO₂", "OH and carboxyl O of C₂H₄NO₂"], "bonds_to_the_centre": [{"donor": "amine N of C₂H₄NO₂", "B3LYP-D4_lengths_Å": [2.014], "ωB97M-V_bond_orders": [0.51]}, {"donor": "carboxyl O of C₂H₄NO₂", "B3LYP-D4_lengths_Å": [2.018], "ωB97M-V_bond_orders": [0.36]}, {"donor": "OH", "B3LYP-D4_lengths_Å": [1.968], "ωB97M-V_bond_orders": [0.53]}, {"donor": "H₂O", "B3LYP-D4_lengths_Å": [2.065], "ωB97M-V_bond_orders": [0.29]}], "ωB97M-V_charges_e": {"Au": 1.47, "C₂H₄NO₂": -0.21, "OH": -0.5, "H₂O": 0.24}, "most_positive_proton": {"on": "O", "ωB97M-V_charge_e": 0.465, "B3LYP-D4_bond_length_Å": 0.977}, "ωB97M-V_levels_eV": {"highest filled": -10.846, "lowest empty": -1.344}, "ωB97M-V_dipole_D": 8.8, "ωB97M-V_SMD_solvation_energy_kJ_per_mol": -386.6, "CCSD_T1_diagnostic": 0.0177, "B3LYP-D4_zero_point_energy_kJ_per_mol": 291.0, "symmetry_number": 1, "searched": {"relaxations by the learned potential": 176, "constitutions ranked by DFT": 13, "forms that DFT began to relax": 9}, "other_forms": [{"form": "[Au(C₂H₅NO₂)(OH)₂(H₂O)]⁺", "spin": "singlet", "shape": "square planar", "donors": {"amine N of C₂H₅NO₂": 1, "OH": 2, "H₂O": 1}, "the_ligands'_movable_protons_are_on": {"carboxyl O": 1}, "free_energy_above_it_with_no_outer_waters_kJ_per_mol": {"ωB97M-V": 26.1, "PBE0-D3(BJ)": 24.9, "r²SCAN-D4": 23.5, "LC-ωPBE-D3(BJ)": 29.7}}], "B3LYP-D4_harmonic_wavenumbers_cm⁻¹": "86 102 122 164 170 181 210 224 299 397 459 513 556 590 616 669 744 791 851 914 972 1030 1037 1168 1197 1291 1315 1365 1415 1559 1583 1726 3099 3171 3432 3495 3661 3734 3748", "B3LYP-D4_atoms_Å": "Au 0.000 0.000 0.000; N -0.824 -1.115 1.461; C -0.299 -2.508 1.388; C 0.221 -2.831 -0.006; O 0.454 -1.799 -0.793; O 0.451 -3.974 -0.361; H -0.629 -0.684 2.374; H -1.843 -1.093 1.323; H -1.084 -3.216 1.682; H 0.546 -2.600 2.085; O -0.389 1.743 0.827; O 0.919 1.051 -1.522; H -1.353 1.802 0.944; H 0.710 0.699 -2.409; H 0.636 1.987 -1.517", "its_clusters_with_outer_waters": [{"hydrogen_bonds_given_to_the_outer_waters": 5, "hydrogen_bonds_taken_from_them": 3, "ωB97M-V_charge_on_them_e": 0.27, "B3LYP-D4_bonds_to_the_centre_Å": {"carboxyl O of C₂H₄NO₂": [2.0], "amine N of C₂H₄NO₂": [2.021], "OH": [1.98], "H₂O": [2.044]}, "ωB97M-V_chemical_potential_less_that_with_no_outer_waters_kJ_per_mol": -42.8}], "the_first_cluster's_B3LYP-D4_atoms_Å": "Au 0.000 0.000 0.000; N -1.142 -0.688 1.519; C -1.399 -2.144 1.365; C -0.845 -2.697 0.066; O -0.117 -1.884 -0.659; O -1.045 -3.850 -0.298; H -0.665 -0.495 2.432; H -2.046 -0.157 1.476; H -2.481 -2.335 1.403; H -0.922 -2.690 2.192; O 0.111 1.839 0.723; O 1.164 0.523 -1.597; H -0.784 2.247 0.603; H 1.007 -0.131 -2.377; H 0.958 1.444 -1.957; O -2.011 2.280 -2.576; H -2.529 2.942 -3.060; H -1.075 2.604 -2.595; O -3.596 0.578 1.060; H -3.607 0.191 0.154; H -3.283 1.493 0.892; O 1.479 3.974 -0.232; H 1.094 3.153 0.171; H 2.437 3.896 -0.108; O -3.303 -0.122 -1.577; H -2.819 0.652 -1.921; H -3.092 -0.856 -2.200; O 1.200 2.072 3.184; H 0.769 2.032 2.290; H 0.817 2.850 3.617; O 0.628 2.920 -2.532; H 0.995 3.473 -1.789; H 1.106 3.172 -3.337; O -0.463 -3.553 -3.095; H -0.569 -3.829 -2.160; H -0.339 -4.369 -3.605; O -2.348 2.904 0.149; H -2.501 3.853 0.268; H -2.320 2.754 -0.825; O 0.735 -1.017 -3.610; H 0.395 -1.912 -3.388; H -0.023 -0.557 -4.043; O -2.719 -1.957 -3.575; H -2.327 -1.216 -4.085; H -1.965 -2.568 -3.418; O 0.195 -0.331 3.956; H 0.572 0.574 3.807; H -0.412 -0.235 4.706; O -1.464 0.329 -4.591; H -1.484 0.744 -5.466; H -1.694 1.036 -3.948"}], "notes_on_the_results": {"doubts": ["[Au(C₂H₅NO₂)(OH)(H₂O)₂]²⁺: In a cluster with outer waters: It has an imaginary wavenumber of 136i cm⁻¹, which was counted as real, so it may not be a minimum."]}, "run_times": ["a search by a learned potential (OrbMol-v2, with a cheap continuum), with single points and forces by B3LYP-D4 in C-PCM water in PySCF, 2 runs (19 to 21 atoms): 339 to 340 s each on 8 vCPUs (AMD EPYC).", "relaxation of the likeliest forms by B3LYP-D4 in C-PCM water, in PySCF, 2 runs (18 to 19 atoms): 512 to 520 s each on 8 vCPUs (AMD EPYC).", "a search by a learned potential (OrbMol-v2, with a cheap continuum), with single points by B3LYP-D4 in C-PCM water in PySCF (3 atoms): 18 s on 8 vCPUs (AMD EPYC).", "relaxation of the likeliest forms by B3LYP-D4 in C-PCM water, in PySCF (3 atoms): 17 s on 4 vCPUs (AMD EPYC).", "vibrations by B3LYP-D4 in C-PCM water, in PySCF (3 atoms): 5 s on 4 vCPUs (AMD EPYC).", "def2-TZVPD single points in PySCF, in four functionals in SMD water, and in ωB97M-V also in C-PCM and a vacuum, 9 runs (3 to 19 atoms): 11 to 604 s each on 4 vCPUs (AMD EPYC, Intel Xeon).", "vibrations by B3LYP-D4 in C-PCM water, in PySCF, 5 runs (15 to 19 atoms): 154 to 450 s each on 16 vCPUs (AMD EPYC, Intel Xeon).", "a search of outer waters by a learned potential (OrbMol-v2, with a cheap continuum), 3 runs (51 to 55 atoms): 558 to 1,324 s each on 32 vCPUs (AMD EPYC, Intel Xeon).", "relaxation with outer waters by B3LYP-D4 in C-PCM water, in PySCF, 3 runs (51 to 55 atoms): 698 to 1,330 s each on 16 vCPUs (AMD EPYC).", "def2-TZVPD single points in PySCF, in three functionals in SMD water, 2 runs (51 to 52 atoms): 1,643 to 1,985 s each on 16 vCPUs (AMD EPYC, Intel Xeon).", "def2-TZVPD single points in PySCF, in three functionals in SMD water (55 atoms): 847 s on 32 vCPUs (Intel Xeon).", "vibrations with outer waters by B3LYP-D4 in C-PCM water, in PySCF, 4 runs (51 to 55 atoms): 1,275 to 3,494 s each on 32 vCPUs (AMD EPYC, Intel Xeon)."]}